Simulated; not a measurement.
{"property": "migration barrier of a dopant or an impurity", "host": "Ru", "host_structure": "hcp", "guest": "Sn", "defect": "Sn on a site of Ru, paired with a vacancy of Ru", "definition": "The highest point of the lowest path that was found on which the guest can travel without end in at least one direction, counted from the defect's lowest form (a form is a relaxed local minimum). As for diffusion in equilibrium, the path needn't pass through that form, though a guest that starts there has to get out of it first. Only paths on which the vacancy stays within 3.8 Å of the guest's site count, so the path has any way that the vacancy needs round the guest as well as their exchange. It leaves out the energy to form the vacancy.", "method": "Plane-wave PAW DFT in our DFT code, on the host's r²SCAN lattice, with the supercell fixed and all atoms free. Forms were relaxed from many starts and joined by climbing-image elastic bands, in r²SCAN at 420 eV, in 96 sites with 2×2×2 k-points. In all it took 8 relaxations and 15 bands in r²SCAN. r²SCAN's barrier is from single points on the deciding structures, at 520 eV with 4×4×4 k-points. It has no spin polarisation. There is no zero-point, thermal, spin–orbit or added dispersion term.", "known_errors": "r²SCAN missed 10 measured activation energies of solutes in Cu and Al by 0.23 eV on average (at worst 0.56 too low). No other host was checked. The search can miss a lower form or path. A second one, with other random starts and twice the effort, moved 3 of 97 barriers by over 0.1 eV. VASP, on the same structures, came within 0.02 eV of 18 r²SCAN barriers of closed-shell defects in hosts with a gap, on average, and 0.11 at worst.", "migration_barrier_eV": {"r2SCAN": 2.59}, "r2SCAN_barrier_is_for_travel": "at least along [1 0 0], by a path that became the lowest only with the final single points", "highest_hop_in_which_the_guest_moves": {"top_over_the_lowest_form_eV": {"r2SCAN": 0.91}, "top_over_its_own_lower_end_in_r2SCAN_as_relaxed_eV": 0.88}, "diffusion_by_thermal_vacancies": {"about": "The activation energy is the formation energy, less the binding (positive if they attract), plus the migration barrier, all in r²SCAN.", "r2SCAN_vacancy_formation_eV": 2.89, "r2SCAN_binding_of_the_lowest_pair_eV": 0.62, "r2SCAN_activation_energy_eV": 4.86}, "directions": {"about": "These are r²SCAN's as relaxed, and those by extent count from form A. Directions and planes are in the conventional cell, and stand for their equivalents, which together may span more dimensions than one path does. All but the lowest had a lighter search, and so are upper bounds.", "r2SCAN_barriers_by_extent_of_travel_eV": {"within the (0 0 1) plane": 2.62, "in all three dimensions": 2.63}}, "path": {"about": "Structures and energies here are r²SCAN's as relaxed, before the final single points, and energies count from form A. A letter stands for all of a form's copies by symmetry, and a hop may be taken either way. Up to five of the lowest forms are listed, with those on the path. Other atoms than those named may lie well off their sites. A hop's end can differ from its form's energy, since with few k-points the copies do, and since nearly alike structures count as one form.", "forms": {"A": {"r2SCAN_energy_eV": 0.0, "is": "Sn on a site of Ru, with a site of Ru empty 2.6 Å from its own. Nearest to the guest are 11 Ru at 2.66 to 2.84 Å."}, "B": {"r2SCAN_energy_eV": 0.12, "is": "Sn on a site of Ru, with a site of Ru empty 2.7 Å from its own. Nearest to the guest are 11 Ru at 2.68 to 2.91 Å."}, "C": {"r2SCAN_energy_eV": 0.59, "is": "Sn on a site of Ru, with a site of Ru empty 3.8 Å from its own. Nearest to the guest are 12 Ru at 2.71 to 2.78 Å."}}, "hops": [{"hop": 1, "between": ["A", "A"], "largest_moves": "Ru by 2.8 Å", "r2SCAN_energies_along_it_eV": [0.0, 0.63, 2.15, 2.62, 2.28, 1.36, 0.39, 0.06], "is_the_highest": true}, {"hop": 2, "between": ["A", "A"], "largest_moves": "Sn by 2.3 Å", "r2SCAN_energies_along_it_eV": [0.0, 0.23, 0.71, 0.88, 0.71, 0.22, 0.0]}], "a_sequence_of_hops_that_repeats": [1, 2], "at_the_highest_saddle": "Nearest to the guest are 11 Ru at 2.53 to 2.79 Å."}, "r2SCAN_as_relaxed_by_sites_in_the_supercell_eV": {"96": 2.62}, "structures": {"about": "The cells are the host's r²SCAN ones. The atoms are those within 4.5 Å of the guest, in Å from it, as r²SCAN relaxed them. The saddle needn't lie beside the lowest form.", "space_group": "P6_3/mmc (194)", "conventional_cell_ang": [[2.704, 0.0, 0.0], [-1.352, 2.342, 0.0], [0.0, 0.0, 4.261]], "supercell_ang": [[10.817, 0.0, 0.0], [-5.408, 9.368, 0.0], [0.0, 0.0, 12.784]], "lowest_form": ["Sn 0.00 0.00 0.00", "Ru -0.10 1.66 2.08", "Ru -1.49 -0.75 2.08", "Ru 1.31 -2.35 -0.15", "Ru 2.69 0.03 -0.15", "Ru 1.31 2.42 -0.12", "Ru -1.44 -2.35 -0.12", "Ru 1.29 -0.75 -2.33", "Ru -0.08 1.62 -2.31", "Ru -1.45 -0.74 -2.31", "Ru -1.46 2.43 -0.14", "Ru -2.83 0.05 -0.14", "Ru 2.62 1.61 2.00", "Ru -0.08 -3.07 2.00", "Ru -2.79 1.61 2.00", "Ru 2.62 1.61 -2.27", "Ru -0.08 -3.07 -2.27", "Ru -2.79 1.61 -2.27", "Ru -0.06 0.04 4.13", "Ru -0.08 0.05 -4.39"], "highest_saddle": ["Sn 0.00 0.00 0.00", "Ru 0.91 0.54 2.30", "Ru -1.35 -0.77 -2.15", "Ru 1.45 -0.75 -2.13", "Ru 0.07 1.64 -2.13", "Ru -1.32 -2.37 0.09", "Ru -2.72 0.05 0.08", "Ru -1.28 2.43 0.07", "Ru 1.46 -2.32 0.07", "Ru -1.36 -0.77 2.27", "Ru 1.44 2.39 0.12", "Ru 2.79 0.06 0.12", "Ru 0.06 -3.07 -2.06", "Ru -2.64 1.60 -2.06", "Ru 0.09 -3.06 2.21", "Ru 2.76 1.60 -2.03", "Ru -2.62 1.62 2.21", "Ru 2.97 1.72 2.18", "Ru 0.06 0.04 -4.19", "Ru 0.02 0.01 4.47"]}, "warnings_in_any_run_including_those_set_aside": {"cutoff_below_recommended": "The cutoff of 420 eV is below the recommended 500 eV.", "neb_end_point": "The last end point has a residual force of 0.178 eV/Å, so the barrier from this end point is underestimated."}, "run_times": ["a stretch of the search, which is many r²SCAN relaxations and elastic bands, in our DFT code, 2 runs (95 atoms): 4,274 to 6,016 s each on 16 vCPUs (AMD EPYC).", "r²SCAN single point, at the higher cutoff and on the finer mesh, in our DFT code, 6 runs (95 atoms): 257 to 284 s each on 16 vCPUs (AMD EPYC).", "r²SCAN relaxation and single point of a cell without the pair, in our DFT code, 3 runs (95 to 96 atoms): 336 to 405 s each on 16 vCPUs (AMD EPYC)."]}